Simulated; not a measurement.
{"formula": "NbN", "space_group": "P-6m2", "property": "Seebeck coefficient against doping and temperature", "of": {"carriers": "electrons"}, "method": {"name": "Boltzmann equation at a constant relaxation time, on HSE06's bands with spin–orbit coupling, as our own script fitted them to its levels and r²SCAN's", "program": "The DFT code and BoltzTraP2 26.3.1", "known_error": "In our tests on five undoped semimetals at 300 K, it had the wrong sign in two, and missed the measured coefficients by 8 to 79 μV/K, while it gave another, Fe₂VAl, a false gap of about 1 eV. Our only test on a doped crystal whose bands overlap by over 0.1 eV in r²SCAN was Cu₃SbSe₄, which is really a semiconductor, and there it missed measured coefficients by up to 370 μV/K."}, "notes": ["BoltzTraP2 interpolated the bands from 345 k-points that symmetry leaves distinct, and misses further points near the edges by about 3 meV.", "Each mass is that of one parabolic band with as many electrons and the same conductivity or Seebeck coefficient. Those are of the electrons alone, and count the undoped crystal's own among them.", "The values without an axis are for grains of all orientations side by side.", "While one sign of carrier conducts, the coefficient depends on how the relaxation time changes with energy, and not on its length. The second set of values has scattering in proportion to the density of states, which in doped crystals missed measurements by more, nearly always falling short, and sometimes had the wrong sign. Among undoped semimetals it had the measured sign in CoSi, NbP, NbAs and TaAs, but on r²SCAN's bands not in Fe₂VAl.", "Doping only moves the Fermi level in the static crystal's bands, which is crude at 10²¹ per cm³. Phonon drag and polarons are left out, and whether the crystal can be so doped or so heated isn't calculated.", "The remaining notes are on the crystal's structure and ground state.", "A real form can lie above another if it is made at high pressure or temperature. DFT can also misrank two forms, as r²SCAN puts rutile above anatase, and hcp Co above bcc."], "caution": "Some of these results are doubtful; see the notes after them.", "values": {"net_doping_per_cm3": [1e+18, 1e+19, 1e+20, 1e+21], "seebeck_coefficient_microvolt_per_K": {"300 K": [6, 5, -7, -23], "600 K": [25, 23, 4, -43], "900 K": [47, 45, 25, -59]}, "seebeck_coefficient_with_scattering_by_density_of_states_microvolt_per_K": {"300 K": [75, 74, 43, -14], "600 K": [61, 61, 61, -25], "900 K": [45, 45, 48, -26]}, "seebeck_coefficient_by_axis_microvolt_per_K": {"a": {"300 K": [4, 2, -11, -23], "600 K": [25, 23, 1, -44], "900 K": [49, 46, 24, -60]}, "c": {"300 K": [12, 12, 5, -22], "600 K": [27, 25, 13, -41], "900 K": [44, 42, 28, -56]}}, "conductivity_over_relaxation_time_1e18_per_ohm_m_s": {"300 K": [16, 16, 16, 34], "600 K": [19, 19, 19, 34], "900 K": [24, 23, 22, 35]}, "conductivity_over_relaxation_time_by_axis_1e18_per_ohm_m_s": {"a": {"300 K": [17, 17, 18, 40], "600 K": [21, 21, 21, 40], "900 K": [26, 26, 25, 41]}, "c": {"300 K": [14, 14, 13, 21], "600 K": [15, 15, 15, 22], "900 K": [18, 18, 17, 23]}}, "undoped_seebeck_coefficient_microvolt_per_K": {"300 K": 6, "600 K": 26, "900 K": 48}, "undoped_seebeck_coefficient_with_scattering_by_density_of_states_microvolt_per_K": {"300 K": 75, "600 K": 61, "900 K": 45}, "undoped_seebeck_coefficient_by_axis_microvolt_per_K": {"a": {"300 K": 4, "600 K": 25, "900 K": 49}, "c": {"300 K": 12, "600 K": 27, "900 K": 44}}, "undoped_conductivity_over_relaxation_time_1e18_per_ohm_m_s": {"300 K": 16, "600 K": 19, "900 K": 24}, "undoped_conductivity_over_relaxation_time_by_axis_1e18_per_ohm_m_s": {"a": {"300 K": 18, "600 K": 21, "900 K": 26}, "c": {"300 K": 14, "600 K": 15, "900 K": 18}}, "undoped_carriers_of_each_sign_per_cm3": {"300 K": 9.1e+19, "600 K": 1.2e+20, "900 K": 1.7e+20}, "fermi_level_above_the_conduction_band_bottom_eV": {"300 K": [0.03, 0.03, 0.06, 0.32], "600 K": [0.02, 0.02, 0.05, 0.32], "900 K": [0.01, 0.01, 0.05, 0.31]}, "conductivity_mass_in_electron_masses": {"300 K": [1.0, 1.0, 0.98, 0.89], "600 K": [0.96, 0.96, 0.94, 0.9], "900 K": [0.93, 0.93, 0.92, 0.9]}, "seebeck_mass_in_electron_masses": {"300 K": [1.4, 1.4, 1.3, 0.95], "600 K": [1.2, 1.2, 1.1, 0.96], "900 K": [1.1, 1.1, 1.1, 0.98]}, "highest_power_factor_over_relaxation_time_1e10_W_per_m_K2_s": {"300 K": 1.7, "600 K": 6.4, "900 K": 12}, "doping_at_that_power_factor_per_cm3": {"300 K": 1e+21, "600 K": 1e+21, "900 K": 1e+21}, "seebeck_coefficient_at_that_power_factor_microvolt_per_K": {"300 K": -23, "600 K": -43, "900 K": -59}, "overlap_of_these_bands_eV": 0.49}, "structure": {"cell": {"a": 2.953, "c": 2.877}, "sites": [["Nb", "1a", 0, 0, 0], ["N", "1d", "1/3", "2/3", 0.5]], "relaxed_in": "r²SCAN", "starting_structure": "a calculated one from the Materials Project"}, "ground_state": {"method": "r²SCAN", "program": "dft", "energy_above_hull_meV_per_atom": 6, "magnetic_order": "none"}, "notes_on_the_results": {"notes": ["The bands are r²SCAN's, corrected by a fit to HSE06's own levels at 120 k-points. Near the edges the fit misses a point that is left out of it by about 25 meV, on average.", "The bands have an overlap of 0.49 eV, against an overlap of 0.43 eV in r²SCAN with spin–orbit coupling. A narrow gap or an overlap can change much with the method, and these results with it.", "Within 0.3 eV of their bottom, the conduction bands have minima at A (one valley). Valleys with a barrier of under 15 meV between them count as one.", "If the real crystal has a gap, even HSE06 may leave it too narrow or closed, since the structure was relaxed without one, which can move the bonds that set it.", "The undoped crystal's own electrons and holes change the coefficient by 10 μV/K or more up to 10²⁰ per cm³ at 300 K, up to 10²¹ at 600 K and up to 10²¹ at 900 K, and the second set's often at heavier doping and lower temperature too. Those values, of which some even have their sign reversed, hang on the overlap, and on giving electrons and holes the same relaxation time.", "The undoped values hang on the overlap, and the coefficient above all on the assumption that electrons and holes have the same relaxation time.", "The highest power factor is sought among the dopings of 10¹⁷ to 10²¹ per cm³ that give the coefficient the carriers' own sign, and leave the Fermi level within 0.5 eV of the overlap. At 300, 600 and 900 K it is still rising at one of those limits. At 300, 600 and 900 K its coefficient is under 100 μV/K in size, so the carriers' own conduction of heat would leave a poor thermoelectric.", "The remaining notes are on the crystal's structure and ground state.", "The crystal lies 6 meV per atom above another structure of this formula, one built by analogy with a form of TaN, in space group P-62m."]}, "run_times": {"this_property": ["r²SCAN+SOC single point with band energies, 5 runs (2 atoms, 14×14×14 k-mesh): from 10 s (bands at 32 k-points) to 15 s (bands at 200 k-points) on 4 vCPUs (AMD EPYC), summing to 63 s.", "Gaussian-process model of a hybrid's correction to the bands, 5 runs: 1 to 2 s each on 4 vCPUs (AMD EPYC), summing to 6 s.", "HSE06+SOC single point with band energies, 4 runs (2 atoms, 7×7×7 k-mesh, light settings): from 52 s (bands at 20 k-points) to 2.2 min (bands at 28 k-points) on 16 vCPUs (AMD EPYC), summing to 5.8 min.", "BoltzTraP2, band interpolation and Boltzmann transport (2 atoms, 6 bands, 345 irreducible k-points): 16 s on 4 vCPUs (AMD EPYC).", "BoltzTraP2, band interpolation and search for valleys (2 atoms, 6 bands, 345 irreducible k-points): 12 s on 4 vCPUs (AMD EPYC).", "Together these used 99 vCPU-minutes."]}}